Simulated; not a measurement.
{"formula": "Bi2Te2S", "space_group": "R-3m", "property": "point defect", "of": {"defect": "Bi vacancy"}, "method": {"name": "HSE06 supercell at one k-point, with the atoms held where r²SCAN+rVV10 left them after a search in PBEsol, and corrected for its size", "program": "VASP 6.6.1, with our DFT code for the band gap and the permittivities, our DFT code for the step to the valence-band top, and pydefect 0.10.1 for the correction", "known_error": "This sort of defect wasn't checked systematically, but donors' levels deeper than 0.1 eV were 0.3 eV from measured ones on average, and anion vacancies' 0.5 eV; it binds localised holes less deeply than our study in r²SCAN, by up to 2 eV in the widest gaps. Any check of this hybrid's levels against measurement, here or in the notes, used r²SCAN's step from the supercell's highest filled level to the valence-band top. None was repeated with the hybrid's own step, which is used here. That step is calculated in our DFT code, and is taken to be the same in VASP."}, "notes": ["Charges from +3 to −3 were calculated, in a supercell of 50 atoms whose images lie 11.3 Å apart. There, at one mean-value k-point, away from Γ, VASP relaxed 36 defect structures with PBEsol, and then, with r²SCAN+rVV10, the best at each charge that the defect held. A relaxation stops, often at its first step in the second functional, once it is predicted to gain under 4 meV more in the first or 8 meV in the second, and that gain is counted. One that runs out of steps may have up to 50 meV left. The size correction (after Kumagai and Oba) uses a static permittivity of 16 to 84 by axis.", "The remaining notes are on the crystal's structure and ground state.", "The ground state's two gaps alone don't show whether spin–orbit coupling has inverted the bands.", "Without spin–orbit coupling, the gap in r²SCAN+rVV10 of a compound of Pb, Bi or Po can be far wider than the real one, as it is in PbTe and Bi₂Te₃.", "With spin–orbit coupling a gap in r²SCAN+rVV10 is usually too narrow, unless the bands are inverted, so it needn't be nearer the real one than the gap without."], "caution": "Some of these results are doubtful; see the notes after them.", "values": {"host_band_gap_eV": 0.78, "stable_charges": [3, 1, -3], "transition_levels": [{"charges": "+3/+1", "above_valence_band_eV": 0.1, "below_conduction_band_eV": 0.68}, {"charges": "+1/-3", "above_valence_band_eV": 0.46, "below_conduction_band_eV": 0.32}]}, "structure": {"cell": {"a": 4.256, "c": 30.538}, "sites": [["Bi", "6c", 0, 0, 0.3901], ["Te", "6c", 0, 0, 0.2185], ["S", "3a", 0, 0, 0]], "relaxed_in": "r²SCAN+rVV10", "starting_structure": "a measured one from the Crystallography Open Database"}, "ground_state": {"method": "r²SCAN+rVV10", "program": "our DFT code", "energy_above_hull_meV_per_atom": 0, "magnetic_order": "none"}, "notes_on_the_results": {"notes": ["VASP then ran HSE06 on seven of the defect's structures and on the perfect cell, with the atoms held. Those are the states that were stable in r²SCAN or might become so, and the hybrid hasn't tested any other charge. The valence-band top is the perfect cell's highest level, moved by HSE06's own step from its k-point to the true top, and the gap of 0.8 eV is HSE06's by our DFT code. These values leave out spin–orbit coupling, which narrows the ground state's gap by 0.41 eV. The step from the perfect cell's highest filled level to the valence-band top is 0.26 eV, by two HSE06 runs in our DFT code on r²SCAN+rVV10's structures: the perfect supercell at its one k-point, and the crystal's own cell on a k-mesh. Having only one k-point shifts that level, usually downwards through the exact exchange, and counting the step from it cancels that error.", "A hybrid can put a charge's structures and spins in another order than r²SCAN+rVV10 does, and tends to favour bonds between anions. So any other one that r²SCAN+rVV10 had relaxed was to be repeated too, if by r²SCAN+rVV10's differences of energy it would come within 0.2 eV of being stable in HSE06, or within 0.8 eV where it has more such bonds than r²SCAN+rVV10's choice. That added one run, at a charge of −1, but that changes none of the stable states.", "As the Fermi level rises through the gap, the defect's charge goes from +3 to +1, then −3. (+3/+1) lies 0.10 eV above the valence-band top and 0.68 eV below the conduction-band bottom. It takes more than one electron at once (negative U), and there the charge +2 lies 0.18 eV higher. (+1/−3) lies 0.46 eV above the valence-band top and 0.32 eV below the conduction-band bottom. It takes more than one electron at once (negative U), and there the charge 0 lies 0.32 eV higher by a hydrogen-like estimate, −1 lies 0.49 eV higher and −2 lies 0.38 eV higher.", "Counting from the valence-band top, the study from r²SCAN+rVV10's energies, in the same gap, has (+3/+1) at 0.01 eV; (+1/−3) at 0.41 eV.", "At a charge of −3, its 3 nearest S (at first 3.01 Å away) move about 0.15 Å outwards, and its 3 nearest Te (at first 3.03 Å away) move by 0.1 to 0.3 Å inwards. At a charge of +1, one Te atom nearby moves 2.7 Å, into the empty site, and then has 2 Te at 2.87 Å and 2 S at 3.04 Å. At a charge of +3, one Te atom nearby moves 3.3 Å, into the empty site, and then has 1 S at 2.41 Å and 2 Te at 2.85 to 2.89 Å.", "At a charge of −1 or above, the vacancy's holes can bond the anions around it in many ways. So further starting structures brought those anions together, or moved one towards the empty site. The most promising new structures, if any, were also relaxed in r²SCAN+rVV10, and count where it finds them clearly lower. A still lower one isn't ruled out. That near the valence-band top, and at so high a charge, (+3/+1) may not lie in the gap at all, given the error of the correction for the cell's size.", "At a charge of +1 and +3 it has in effect become Te on Bi's site beside a vacancy of Te. No barrier to that change was calculated, so a plain vacancy may persist, with other levels. Only the nearest neighbours are listed, so longer bonds may be left out.", "The remaining notes are on the crystal's structure and ground state.", "Learned potentials relaxed some other structures of this formula and put them higher, and DFT didn't calculate them, so one may still be lower."]}, "run_times": {"this_property": ["Our DFT code, r²SCAN single point, 2 runs (5 atoms): 3 s (64 k-points) and 5 s (338 k-points) on 4 vCPUs (AMD EPYC).", "Our DFT code, r²SCAN single point with band energies, 3 runs (5 atoms): from 3 s (169 k-points, bands at 3 k-points) to 6 s (169 k-points, bands at 88 k-points) on 4 vCPUs, summing to 14 s.", "Our DFT code, HSE06 single point with band energies (5 atoms, 100 k-points, bands at 3 k-points): 28 s on 16 vCPUs (AMD EPYC).", "Our DFT code, r²SCAN DFPT Γ-point phonons, permittivity and Born charges with their ground state (5 atoms, 338 k-points, further k-points of its own for the field's response): 2.3 min on 4 vCPUs (Intel Xeon 6975P-C).", "pydefect, finite-size charge corrections, 53 runs: 2 to 7 s each on 4 vCPUs, summing to 2.2 min.", "Our DFT code, HSE06 single point of the perfect supercell for the step to the valence-band top (50 atoms, 1 k-point): 14 s on 16 vCPUs (Intel Xeon).", "Our DFT code, HSE06 single point with band edges for the step to the valence-band top (5 atoms, 147 k-points): 9 s on 16 vCPUs (Intel Xeon).", "Its runs, timed or not, include those on the perfect crystal, and the semilocal search for the defect's structures."]}}